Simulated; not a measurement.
{"formula": "ZnGa5Bi", "space_group": "P4/mmm", "property": "relaxed structure and formation energy", "method": {"name": "r²SCAN", "program": "dft", "known_error": "On alloys and other crystals with few anions or none in our tests, it missed measured formation enthalpies by 0.05 eV per atom and volumes by 1.5% on average. Its competing phases and elements may have used any of our builds. Put on one zero, their energies agreed within 0.13 meV per atom in nine of ten, but about one magnetic run in fifty ended in another state."}, "notes": ["A learned potential took the relaxation's first steps, and DFT finished it. No distortion of lower symmetry was looked for, except any that an order of spins or orbitals brings, so the crystal may be unstable against one.", "The values with spin–orbit coupling rest on a further run, with no atom moved. All the others leave it out.", "The hull is built from a list of measured and predicted phases of these elements, in the same method. Most of those were relaxed by a learned potential and then loosely by DFT, which in a few left the potential's cell as it was.", "Without spin–orbit coupling, which lowers free atoms of Tl, Pb, Bi and Po, the cohesive energy is too high.", "The states at the Fermi level are averaged over about 0.1 eV.", "A label such as Ga1 counts that element's sites, in the structure's order.", "The formation energy is relative to hcp Zn, α-Ga and rhombohedral Bi.", "Our list of phases has no other structure of this formula, so none was compared."], "structure": {"cell": {"a": 4.059, "c": 8.638}, "sites": [["Zn", "1a", 0, 0, 0], ["Ga", "1c", 0.5, 0.5, 0], ["Ga", "4i", 0, 0.5, 0.2321], ["Bi", "1d", 0.5, 0.5, 0.5]], "relaxed_in": "r²SCAN", "before_relaxation": {"source": "a calculated one from the Alexandria database", "space_group": "P4/mmm", "cell": {"a": 4.127, "c": 8.72}, "sites": [["Zn", "1a", 0, 0, 0], ["Ga", "1c", 0.5, 0.5, 0], ["Ga", "4i", 0, 0.5, 0.2325], ["Bi", "1d", 0.5, 0.5, 0.5]]}}, "values": {"formation_energy_eV_per_atom": 0.157, "energy_above_hull_meV_per_atom": 164, "cohesive_energy_eV_per_atom": 2.41, "band_gap_eV": 0.0, "states_at_fermi_level_per_eV_per_atom": 0.37, "unenhanced_sommerfeld_coefficient_mJ_per_K2_per_mol_of_atoms": 0.88, "density_g_per_cm3": 7.27, "volume_Å3_per_atom": 20.33, "magnetic_order": "none", "formation_energy_with_spin_orbit_eV_per_atom": 0.163, "band_gap_with_spin_orbit_eV": 0.0, "states_at_fermi_level_with_spin_orbit_per_eV_per_atom": 0.38, "dimensions_of_bonding": 3, "is_polar": false, "nearest_neighbours_Å": {"Ga–Ga": 2.85, "Zn–Ga": 2.85, "Ga–Bi": 3.08}, "neighbours": {"Zn": "12 Ga (8 at 2.85 and 4 at 2.87 Å) [cuboctahedron]", "Ga1": "8 Ga at 2.85 Å and 4 Zn at 2.87 Å [cuboctahedron]", "Ga2": "2 Zn at 2.85 Å, 6 Ga (2 at 2.85 and 4 at 2.87 Å) and 2 Bi at 3.08 Å", "Bi": "8 Ga at 3.08 Å"}, "lowest_mixture_of_other_formulas": [{"formula": "Ga", "share_of_atoms": 0.571}, {"formula": "GaBi", "space_group": "F-43m", "share_of_atoms": 0.286, "formation_energy_eV_per_atom": -0.025, "structure_is_from": "the Materials Project"}, {"formula": "Zn", "share_of_atoms": 0.143}], "energy_above_that_mixture_meV_per_atom": 164}, "notes_on_the_results": {"notes": ["No moments survive from a start with parallel spins."]}, "run_times": {"relaxation_and_ground_state": ["The learned potential PET-MAD, first guess at the structure, which DFT may not use (7 atoms): 17 s on 4 vCPUs (AMD EPYC).", "r²SCAN single point, 4 runs (7 atoms): from 6 s (64 k-points, spin-polarised) to 17 s (576 k-points) on 4 vCPUs (AMD EPYC), summing to 43 s.", "r²SCAN relaxation (7 atoms, 294 k-points, 10 steps): 21 s on 4 vCPUs (AMD EPYC).", "r²SCAN single point with band energies (7 atoms, 294 k-points, bands at 160 k-points): 14 s on 4 vCPUs (AMD EPYC).", "r²SCAN single point with density of states (7 atoms, 128 k-points, 1,024-point k-mesh for the density of states): 12 s on 4 vCPUs (AMD EPYC).", "r²SCAN+SOC single point with density of states (7 atoms, 128 k-points, 1,024-point k-mesh for the density of states): 12 s on 16 vCPUs (AMD EPYC).", "Together these used 10 vCPU-minutes."]}}